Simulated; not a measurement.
{"formula": "Th(C2O4)2·4H2O", "space_group": "C2/c", "property": "band gap under pressure", "method": {"name": "r²SCAN+rVV10, from cells of slightly less and more volume with the shape and atoms relaxed, at 0 K", "program": "dft", "known_error": "In our tests of r²SCAN on nine mostly stiff crystals without moments, the gap's dE/d ln V was on average 1.0 eV from the measured one and its dE/dP 7 meV per GPa, though a soft crystal's error per GPa can be many times that."}, "notes": ["The slopes leave out spin–orbit coupling, which can change them.", "The remaining notes are on the crystal's structure and ground state.", "The gap in r²SCAN+rVV10 is typically 20 to 30% too narrow, by our tests."], "caution": "Some of these results are doubtful; see the notes after them.", "structure": {"cell": {"a": 13.602, "b": 7.716, "c": 10.789, "beta": 117.43}, "sites": [["Th", "4e", 0, 0.2486, 0.25], ["H", "8f", 0.0918, 0.5133, 0.1133], ["H", "8f", 0.1262, 0.4021, 0.7592], ["H", "8f", 0.165, 0.156, 0.8729], ["H", "8f", 0.2261, 0.2671, 0.1267], ["C", "8f", 0.0374, 0.0649, 0.9881], ["C", "8f", 0.232, 0.3077, 0.5442], ["O", "8f", 0.0647, 0.1988, 0.061], ["O", "8f", 0.0656, 0.0229, 0.8964], ["O", "8f", 0.0826, 0.499, 0.197], ["O", "8f", 0.1339, 0.3638, 0.4844], ["O", "8f", 0.1941, 0.2411, 0.8318], ["O", "8f", 0.198, 0.1633, 0.3332]], "relaxed_in": "r²SCAN+rVV10", "starting_structure": "a calculated one from the Materials Project"}, "values": {"gap_slope_with_pressure_meV_per_GPa": 12.2, "gap_slope_with_log_volume_eV": -0.39, "least_direct_gap_slope_with_log_volume_eV": -0.3, "hydrostatic_bulk_modulus_GPa": 31.6}, "ground_state": {"method": "r²SCAN+rVV10", "program": "dft", "energy_above_hull_meV_per_atom": 52, "band_gap_eV": 3.71, "band_gap_with_spin_orbit_eV": 3.71, "magnetic_order": "none"}, "notes_on_the_results": {"notes": ["With 2% less and more volume (steps of 0.02 in ln V), and the shape and atoms relaxed, the pressure changes by +0.67 and −0.60 GPa, which is a bulk modulus of 31.6 GPa. Each 1% of volume changes a by 0.14%, b by 0.72% and c by 0.14%, and the angles too.", "The r²SCAN+rVV10 gap changes by +6 meV when squeezed and by −9 meV when stretched, so dE/d ln V is −0.39 eV and dE/dP is 12.2 meV per GPa.", "The least direct gap changes by +4 meV when squeezed and by −8 meV when stretched, so its dE/d ln V is −0.30 eV and its dE/dP is 9.4 meV per GPa. The two sides differ, so that slope is rough.", "A slope of under 1 eV in the volume is within the method's error, so even its sign is unsure."]}, "run_times": {"this_property": ["r²SCAN+rVV10 relaxation in a fixed cell, 7 runs (50 atoms, 100 k-points): from 24 s (1 step) to 67 s (8 steps) on 16 vCPUs (AMD EPYC), summing to 6.0 min.", "r²SCAN+rVV10 single point with band energies, 3 runs (50 atoms, 18 k-points): from 15 s (bands at 36 k-points) to 19 s (bands at 50 k-points) on 16 vCPUs (AMD EPYC), summing to 51 s.", "Together these used 1.8 vCPU-hours."]}}